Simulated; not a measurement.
{"material": "amorphous SiO₂/largely crystalline HfO₂ with an oxide layer of 75% Nb and 25% Sc", "family": "dipole layers between amorphous silica and largely crystalline hafnia", "design": {"dopant": "Sc", "codopant": "Nb", "share": 75}, "added_cations_1e14_per_cm2": {"Nb": 5.44, "Sc": 1.81}, "method": "Learned potentials made this structure. NEP89 quenched the two films, and PET-MAD relaxed them, and then, with every mass set to 25 u, melted the middle of the stack at 5000 K, held it at 3200 K for 4.5 ps, cooled it to 1400 K in 9 ps and then to 100 K, and relaxed it. r²SCAN at 500 eV (PAW, Γ point, dipole correction) then relaxed it for up to 12 steps, towards 0.12 eV/Å. Atoms tagged 0 stayed where the potentials put them, and those tagged 2 moved as one body. The undoped stacks' and crystalline oxides' values were calculated beforehand in the DFT code, with the same PAW files. A threshold shift is the vacuum step of a blank, which is the same stack with a layer of HfO₂, less this stack's.", "check_against_measurements": "This method missed its check: for six elements, differences between mean shifts were 0.32 V off, where 0.25 was allowed and predicting no change gives 0.44. That supports a large change's direction, and not its size. The other quantities are unchecked. No measured shift was compared for Nb. Measured with Sc alone, in other stacks: −0.05 V for a whole film of its oxide, with fixed charge taken out (Adachi et al., ECS Transactions 11(4), 157, 2007).", "limits": "There is no silicon channel, gate metal or fixed charge, and the layer was put at the interface by hand. The potentials have no explicit long-range electrostatics. PET-MAD's energies favour large dipoles more than r²SCAN's do, so it probably exaggerates differences between layers. The slab's free faces can set its gap. The melt's height is fixed by an assumed volume for each oxide, which the added thickness mostly repeats.", "note": "This is one small glass. Its step scatters from glass to glass by 0.6 to 1.2 V, depending on the layer, so only the mean of many is a prediction. A state's shares are as the DFT code divides it among the atoms, and another division would give other shares.", "zero_of_the_shifts": "The blank only adds HfO₂ to HfO₂, which should shift nothing, yet its vacuum step lies 0.26 ± 0.05 V from that of the stack with no layer, for an unknown cause. So the zero of these shifts is unsure by about that much, and those from the blank were mostly more negative than the measured ones. This layer's mean shift is negative from the blank and positive from the stack with no layer, so the calculation doesn't show which way it moves a threshold.", "threshold_shift_of_all_cells_V": {"mean": -0.205, "standard_error": 0.066, "cells": 126, "mean_from_the_stack_with_no_layer": 0.056}, "r2SCAN": {"vacuum_step_hafnia_less_silica_eV": -3.02, "slab_gap_eV": 2.344, "highest_filled_state_shares": {"Si": 0.03, "O": 0.96, "Hf": 0.01, "Nb": 0.0, "Sc": 0.01}, "lowest_empty_state_shares": {"Si": 0.0, "O": 0.31, "Hf": 0.08, "Nb": 0.61, "Sc": 0.0}, "threshold_shift_V": 0.998, "largest_force_left_eV_per_angstrom": 0.099, "dopants": {"Nb": {"effective_coordination_number": 4.95, "oxygen_bond_angstrom": 1.932, "share_of_its_oxygens_on_Si": 0.29, "share_of_its_oxygens_on_Hf": 0.65}, "Sc": {"effective_coordination_number": 4.2, "oxygen_bond_angstrom": 2.031, "share_of_its_oxygens_on_Si": 0.4, "share_of_its_oxygens_on_Hf": 0.6}}, "Si_O_Si_bridges": 39, "oxygens_on_one_Si": 18, "O_O_bonds": 0}, "structure_from_the_learned_potentials": {"cell_angstrom": [10.5, 10.5, 30.0], "elements": "Si O Si O Si O Si Si O O O Si O Si O O O Si O O O O Si O Si O O O O Si O O O O O O Si Si Si Si Si O O O O O Si O O O O O O O O O Si O O O Si Si O O O Si O Si O O Si Si O O Hf Hf O O Hf O Hf O O O O Hf Hf O Hf O Hf O O Hf O O O O O Hf O Hf O O O O Hf O O O O Hf O O Hf O O Hf Hf O O Hf O Hf Hf O Hf O O O Hf O O O Hf O O O O O O Hf Hf O O O O O O O O O Nb Nb O Nb Sc O O O O O Nb Sc Nb O O O O Nb", "tags": "01010000111111011111110110011001001011101000011110000010000101001101001012122112212112211222111221112121111122121111221112221212122122122212122211111111111111111111111111", "positions_angstrom": [[3.743, 9.258, 7.518], [6.255, 3.169, 16.026], [0.996, 9.025, 6.676], [3.076, 2.396, 10.663], [5.669, 6.847, 7.684], [3.729, 0.395, 7.731], [1.188, 6.043, 6.357], [9.689, 3.949, 6.125], [4.211, 1.775, 14.275], [8.712, 7.429, 15.91], [7.156, 9.786, 12.779], [8.716, 1.343, 9.56], [1.453, 8.192, 10.862], [2.452, 9.282, 15.011], [6.398, 7.084, 9.109], [4.018, 9.747, 15.054], [7.937, 2.183, 13.11], [4.59, 0.708, 15.438], [0.285, 4.571, 10.122], [8.961, 0.206, 10.708], [4.353, 6.083, 12.12], [0.545, 2.097, 10.972], [3.985, 4.706, 6.478], [5.907, 4.596, 13.432], [3.132, 5.62, 13.114], [5.349, 4.508, 5.552], [6.988, 3.467, 7.386], [8.749, 2.82, 10.228], [3.676, 5.791, 14.694], [10.188, 5.199, 8.791], [9.614, 4.097, 7.753], [1.324, 2.978, 18.897], [8.946, 6.193, 9.075], [3.477, 3.138, 6.716], [2.007, 8.829, 13.528], [4.702, 2.614, 8.798], [9.149, 3.113, 13.623], [7.037, 1.754, 16.241], [4.666, 2.541, 10.42], [4.295, 1.884, 7.414], [5.681, 5.136, 11.888], [2.595, 9.152, 6.368], [4.532, 5.652, 7.728], [8.241, 4.316, 5.42], [0.747, 9.041, 8.287], [5.24, 3.974, 10.886], [1.202, 7.901, 12.455], [8.201, 8.066, 10.803], [10.109, 8.06, 12.663], [8.18, 1.117, 6.382], [0.695, 7.567, 6.009], [9.844, 1.242, 8.391], [0.072, 10.287, 6.188], [0.232, 5.026, 5.539], [1.915, 0.094, 10.092], [2.716, 5.594, 5.953], [6.854, 4.629, 6.234], [5.634, 1.477, 6.601], [7.288, 1.22, 8.792], [5.467, 1.422, 11.259], [9.772, 1.103, 6.74], [10.099, 3.372, 10.945], [5.046, 8.304, 7.181], [3.22, 8.6, 8.911], [7.032, 5.796, 11.239], [7.683, 6.734, 10.044], [6.85, 6.189, 6.744], [1.797, 9.083, 9.565], [0.929, 5.877, 7.968], [10.278, 2.436, 5.941], [1.958, 1.336, 11.112], [7.044, 1.832, 7.296], [4.51, 10.018, 19.151], [2.949, 3.09, 22.567], [2.248, 2.488, 13.983], [1.701, 6.582, 24.154], [5.804, 4.837, 24.578], [6.307, 3.388, 19.455], [2.796, 10.02, 20.41], [0.554, 4.833, 24.58], [1.701, 3.085, 24.154], [6.838, 0.992, 20.373], [8.199, 3.084, 22.568], [4.076, 1.465, 20.875], [8.54, 1.736, 15.738], [9.612, 8.333, 23.05], [6.951, 3.085, 24.154], [6.834, 1.27, 17.753], [0.104, 1.138, 19.113], [0.556, 8.333, 24.574], [4.363, 8.337, 23.049], [5.478, 10.086, 22.764], [1.903, 0.236, 18.757], [0.049, 4.573, 19.079], [0.042, 2.365, 14.225], [0.556, 1.335, 24.577], [8.198, 6.588, 22.567], [6.865, 8.587, 20.477], [1.522, 1.449, 20.87], [4.964, 4.842, 18.958], [2.997, 4.838, 24.526], [8.133, 6.782, 20.416], [0.227, 6.581, 22.764], [2.325, 3.146, 15.852], [0.842, 5.681, 15.601], [1.542, 5.88, 18.442], [5.318, 8.162, 19.209], [3.909, 6.769, 18.816], [0.229, 3.085, 22.763], [2.947, 10.084, 22.566], [6.626, 8.651, 17.68], [9.614, 4.833, 23.051], [4.038, 4.813, 20.777], [6.664, 5.916, 15.868], [7.935, 2.821, 20.457], [9.31, 1.181, 20.977], [8.248, 1.338, 24.525], [1.7, 10.083, 24.151], [2.471, 6.132, 16.53], [9.372, 4.895, 17.571], [4.309, 5.003, 17.019], [9.614, 1.336, 23.05], [5.805, 1.335, 24.579], [6.949, 6.586, 24.153], [5.23, 1.432, 18.938], [2.998, 8.335, 24.524], [2.528, 6.608, 20.36], [2.997, 1.337, 24.519], [4.132, 8.234, 20.939], [8.245, 4.836, 24.522], [4.363, 4.836, 23.05], [9.033, 7.294, 18.71], [8.248, 8.336, 24.526], [8.197, 10.087, 22.568], [9.407, 5.572, 15.789], [5.477, 3.086, 22.765], [2.948, 6.586, 22.567], [5.806, 8.338, 24.577], [6.232, 0.674, 15.251], [0.225, 10.084, 22.764], [6.395, 6.24, 19.508], [4.365, 1.335, 23.048], [6.951, 10.085, 24.155], [5.477, 6.587, 22.763], [2.358, 8.059, 16.095], [9.775, 3.964, 12.386], [1.497, 4.699, 20.752], [9.064, 4.92, 20.677], [9.436, 9.788, 16.438], [2.12, 0.982, 12.656], [0.249, 1.455, 17.165], [3.777, 2.966, 18.873], [8.448, 8.482, 17.365], [8.77, 9.396, 12.07], [8.636, 4.255, 14.621], [8.145, 10.026, 20.557], [2.268, 1.87, 17.246], [9.636, 10.35, 13.73], [2.734, 4.063, 12.983], [1.66, 8.353, 20.364], [4.226, 1.14, 16.971], [9.324, 2.822, 19.128], [10.103, 0.646, 15.328], [6.318, 1.144, 12.972], [2.576, 2.991, 20.51], [9.285, 8.409, 21.026], [9.116, 10.1, 18.958], [1.787, 6.429, 12.766], [1.633, 0.189, 15.396], [5.492, 4.783, 15.322]]}, "structure_after_r2SCAN": {"cell_angstrom": [10.5, 10.5, 30.0], "elements": "Si O Si O Si O Si Si O O O Si O Si O O O Si O O O O Si O Si O O O O Si O O O O O O Si Si Si Si Si O O O O O Si O O O O O O O O O Si O O O Si Si O O O Si O Si O O Si Si O O Hf Hf O O Hf O Hf O O O O Hf Hf O Hf O Hf O O Hf O O O O O Hf O Hf O O O O Hf O O O O Hf O O Hf O O Hf Hf O O Hf O Hf Hf O Hf O O O Hf O O O Hf O O O O O O Hf Hf O O O O O O O O O Nb Nb O Nb Sc O O O O O Nb Sc Nb O O O O Nb", "tags": "01010000111111011111110110011001001011101000011110000010000101001101001012122112212112211222111221112121111122121111221112221212122122122212122211111111111111111111111111", "positions_angstrom": [[3.743, 9.258, 7.518], [6.256, 3.136, 15.958], [0.996, 9.025, 6.676], [3.114, 2.385, 10.703], [5.669, 6.847, 7.684], [3.729, 0.395, 7.731], [1.188, 6.043, 6.357], [9.689, 3.949, 6.125], [4.226, 1.738, 14.208], [8.651, 7.428, 15.804], [7.173, 9.74, 12.754], [8.715, 1.343, 9.55], [1.428, 8.23, 10.861], [2.456, 9.272, 14.981], [6.398, 7.084, 9.109], [4.028, 9.718, 14.997], [7.97, 2.143, 13.101], [4.599, 0.678, 15.373], [0.292, 4.579, 10.122], [8.976, 0.208, 10.702], [4.379, 6.108, 12.092], [0.578, 2.116, 10.982], [3.985, 4.706, 6.478], [5.93, 4.616, 13.405], [3.154, 5.634, 13.07], [5.349, 4.508, 5.552], [6.988, 3.467, 7.386], [8.762, 2.815, 10.23], [3.674, 5.828, 14.652], [10.188, 5.199, 8.791], [9.614, 4.097, 7.753], [1.262, 3.006, 18.786], [8.946, 6.193, 9.075], [3.477, 3.138, 6.716], [1.987, 8.794, 13.521], [4.702, 2.614, 8.798], [9.172, 3.088, 13.589], [7.034, 1.731, 16.19], [4.692, 2.545, 10.41], [4.295, 1.884, 7.414], [5.699, 5.151, 11.86], [2.595, 9.152, 6.368], [4.532, 5.652, 7.728], [8.241, 4.316, 5.42], [0.747, 9.041, 8.287], [5.252, 3.98, 10.881], [1.184, 7.88, 12.434], [8.203, 8.066, 10.762], [10.093, 8.008, 12.661], [8.18, 1.117, 6.382], [0.695, 7.567, 6.009], [9.844, 1.242, 8.391], [0.072, 10.287, 6.188], [0.232, 5.026, 5.539], [1.924, 0.111, 10.046], [2.716, 5.594, 5.953], [6.854, 4.629, 6.234], [5.634, 1.477, 6.601], [7.288, 1.22, 8.792], [5.518, 1.428, 11.224], [9.772, 1.103, 6.74], [10.112, 3.372, 10.931], [5.046, 8.304, 7.181], [3.22, 8.6, 8.911], [7.056, 5.8, 11.232], [7.686, 6.725, 10.019], [6.85, 6.189, 6.744], [1.8, 9.091, 9.548], [0.929, 5.877, 7.968], [10.278, 2.436, 5.941], [1.976, 1.325, 11.085], [7.044, 1.832, 7.296], [4.442, 10.032, 19.084], [2.797, 3.099, 22.467], [2.277, 2.473, 13.9], [1.548, 6.591, 24.053], [5.651, 4.846, 24.477], [6.225, 3.398, 19.373], [2.712, 10.014, 20.302], [0.402, 4.842, 24.48], [1.549, 3.093, 24.053], [6.737, 1.001, 20.295], [8.046, 3.093, 22.468], [3.958, 1.477, 20.793], [8.542, 1.665, 15.716], [9.46, 8.341, 22.949], [6.798, 3.094, 24.054], [6.808, 1.27, 17.713], [0.022, 1.141, 18.991], [0.404, 8.342, 24.474], [4.211, 8.345, 22.949], [5.325, 10.095, 22.664], [1.833, 0.236, 18.672], [-0.027, 4.585, 18.999], [0.068, 2.338, 14.179], [0.404, 1.344, 24.476], [8.045, 6.596, 22.467], [6.751, 8.59, 20.394], [1.399, 1.477, 20.769], [4.895, 4.848, 18.875], [2.844, 4.847, 24.425], [8.032, 6.794, 20.301], [0.074, 6.59, 22.664], [2.347, 3.125, 15.764], [0.855, 5.695, 15.568], [1.487, 5.893, 18.397], [5.246, 8.18, 19.076], [3.834, 6.784, 18.676], [0.076, 3.094, 22.663], [2.795, 10.093, 22.466], [6.575, 8.686, 17.592], [9.461, 4.842, 22.95], [3.93, 4.828, 20.679], [6.649, 5.877, 15.862], [7.855, 2.828, 20.35], [9.204, 1.182, 20.883], [8.095, 1.347, 24.425], [1.547, 10.092, 24.05], [2.486, 6.15, 16.483], [9.339, 4.935, 17.481], [4.27, 4.96, 16.953], [9.461, 1.344, 22.95], [5.653, 1.344, 24.479], [6.797, 6.594, 24.052], [5.171, 1.433, 18.845], [2.846, 8.344, 24.424], [2.44, 6.621, 20.234], [2.845, 1.345, 24.418], [4.023, 8.222, 20.826], [8.092, 4.845, 24.422], [4.211, 4.845, 22.95], [8.949, 7.303, 18.619], [8.096, 8.344, 24.425], [8.045, 10.095, 22.468], [9.415, 5.595, 15.697], [5.325, 3.094, 22.665], [2.796, 6.594, 22.467], [5.654, 8.346, 24.476], [6.239, 0.633, 15.213], [0.072, 10.093, 22.664], [6.3, 6.25, 19.416], [4.213, 1.344, 22.948], [6.799, 10.094, 24.054], [5.324, 6.596, 22.662], [2.356, 8.08, 16.091], [9.782, 3.968, 12.373], [1.391, 4.694, 20.683], [8.96, 4.928, 20.594], [9.527, 9.733, 16.423], [2.12, 0.922, 12.624], [0.228, 1.5, 17.082], [3.699, 2.956, 18.784], [8.408, 8.489, 17.253], [8.775, 9.362, 12.019], [8.667, 4.198, 14.627], [8.039, 10.03, 20.452], [2.249, 1.872, 17.171], [9.643, 10.314, 13.7], [2.791, 4.065, 12.95], [1.559, 8.36, 20.259], [4.214, 1.127, 16.896], [9.26, 2.833, 19.044], [10.118, 0.623, 15.259], [6.353, 1.094, 12.919], [2.472, 2.997, 20.401], [9.168, 8.424, 20.93], [9.019, 10.126, 18.871], [1.795, 6.412, 12.711], [1.647, 0.179, 15.373], [5.485, 4.758, 15.275]]}, "run_times": ["melt and quench of 2 cells with the learned potential PET-MAD, 64 runs (170 atoms): 2,147 to 6,907 s each on 4 vCPUs (AMD EPYC, Intel Xeon).", "r²SCAN relaxation, 126 runs (170 atoms): 148 to 974 s each on 16 vCPUs (AMD EPYC, Intel Xeon).", "HSE06 single point, 4 runs (170 atoms): 543 to 800 s each on 16 vCPUs (AMD EPYC, Intel Xeon)."]}